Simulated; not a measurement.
{"formula": "CaFe4Sb12", "space_group": "Im-3", "property": "sound speeds, the Debye temperature, and rough estimates of the thermal conductivity", "method": {"name": "Christoffel's equation for sound, starting from the crystal as relaxed in vdW-DF3-opt2", "program": "VASP 6.6.1", "run_in": "vdW-DF3-opt2", "by_quantity": ["Debye temperature, longitudinal speed of sound, transverse speed of sound: vdW-DF3-opt2, from the elastic constants"], "in_general": "The elastic constants, from strained cells in the ground state's own method, give the speeds and the Debye temperature. Cahill's model gives the conductivity of a glass, and Slack's formula a rough one for the crystal, with no scattering calculated and the anharmonicity guessed from Poisson's ratio. In our test on 51 measured crystals, with r²SCAN's elastic constants, Slack's was typically off by a factor of 2.6, either way. The ground state's own program gives the stresses. Our own scripts fit the elastic constants to them, and apply the published formulas."}, "structure": {"cell": {"a": 9.148}, "sites": [["Ca", "2a", 0, 0, 0], ["Fe", "8c", 0.25, 0.25, 0.25], ["Sb", "24g", 0, 0.1615, 0.3341]], "relaxed_in": "vdW-DF3-opt2", "starting_structure": "a calculated one from the Materials Project"}, "values": {"longitudinal_sound_speed_of_a_polycrystal_in_km/s": 4.52, "shear_sound_speed_of_a_polycrystal_in_km/s": 2.58, "Debye_mean_of_the_sound_speeds_in_km/s": 2.84, "highest_sound_speed_in_any_direction_in_km/s": 4.95, "lowest_sound_speed_in_any_direction_in_km/s": 2.27, "acoustic_impedance_of_a_polycrystal_in_MRayl": 33.8, "Debye_temperature_from_the_elastic_constants_in_K": 299, "least_lattice_thermal_conductivity_at_300_K_by_Cahill's_model_in_W/(m_K)": 0.63, "lattice_thermal_conductivity_at_300_K_by_Slack's_formula_in_W/(m_K)": null}, "notes_on_the_results": {"notes": ["Sound, from the elastic constants by VASP's vdW-DF3-opt2: in a polycrystal 4.52 km/s lengthwise and 2.58 in shear, from a bulk modulus of 86.7 GPa, a shear modulus of 49.8 GPa and a density of 7.48 g/cm³. Its acoustic impedance is 33.8 MRayl.", "The three waves' speeds in km/s are 4.95, 2.27 and 2.27 along a. Over all directions they range from 2.27 to 4.95.", "Debye temperature: 299 K, from a mean speed of 2.84 km/s, which is over the single crystal's directions and weights the slowest waves most.", "Cahill's model gives 0.63 W/(m K) at 300 K for the conductivity that its lattice would have as a glass, which is roughly the least that it could have.", "In vdW-DF3-opt2 it is a metal, whose electrons carry and scatter heat, so Slack's estimate is left out."]}, "run_times": {"this_calculation": ["The learned potential PET-OMat, finite-difference Hessian to precondition DFT's relaxation, 3 runs (17 atoms): 8 to 12 s each on 4 vCPUs (Intel Xeon), summing to 31 s.", "VASP, vdW-DF3-opt2 relaxation in a fixed cell for the elastic constants, 3 runs (17 atoms, 8×8×8 k-mesh, spin-polarised): from 20 min (2 steps) to 5.2 h (5 steps) on 32 vCPUs, summing to 8.5 h.", "Together these used 272 vCPU-hours."]}}